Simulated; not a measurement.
{"formula": "Cd2ZnS3", "space_group": "Imm2", "property": "point defect", "of": {"defect": "Cd on Zn's site"}, "method": {"name": "HSE06 supercell at one k-point, with the atoms held where r²SCAN left them after a search in PBEsol, and corrected for its size", "program": "VASP 6.6.1, with our DFT code for the band gap and the permittivities, and pydefect 0.10.1 for the correction"}, "notes": ["Charges from +2 to −2 were calculated, in a supercell of 48 atoms whose images lie 9.9 Å apart. There, at one mean-value k-point, away from Γ, VASP relaxed 17 defect structures with PBEsol, and then, with r²SCAN, the best at each charge that the defect held. A relaxation stops, often at its first step in the second functional, once it is predicted to gain under 4 meV more in the first or 8 meV in the second, and that gain is counted. One that runs out of steps may have up to 50 meV left. The size correction (after Kumagai and Oba) uses a static permittivity of 8.9 to 9.2 by axis.", "VASP then ran HSE06 on one of the defect's structures and on the perfect cell, with the atoms held. Those are the states that were stable in r²SCAN or might become so, and the hybrid hasn't tested any other charge. The valence-band top is the perfect cell's highest level, moved by r²SCAN's step from its k-point to the true top, and the gap of 2.4 eV is HSE06's by our DFT code.", "An electron that might trap itself beside it wasn't sought. Only the nearest neighbours are listed, so longer bonds may be left out.", "The remaining notes are on the crystal's structure and ground state.", "The gap in r²SCAN is typically 20 to 30% too narrow, by our tests."], "values": {"host_band_gap_eV": 2.37, "stable_charges": [0], "transition_levels": []}, "structure": {"cell": {"a": 4.013, "b": 12.119, "c": 5.743}, "sites": [["Cd", "4d", 0, 0.3368, 0], ["Zn", "2a", 0, 0, 0.0013], ["S", "2b", 0, 0.5, 0.7219], ["S", "4d", 0, 0.1578, 0.7689]], "relaxed_in": "r²SCAN", "starting_structure": "a calculated one from the Alexandria database"}, "ground_state": {"method": "r²SCAN", "program": "our DFT code", "energy_above_hull_meV_per_atom": 12, "magnetic_order": "none"}, "notes_on_the_results": {"notes": ["The defect is neutral at every Fermi level, with no level found in the gap. No positive state was found to be stable in the gap. No negative state was found to be stable in the gap.", "Counting from the valence-band top, the study from r²SCAN's energies, in the same gap, has no level in the gap.", "At a charge of 0, it has 4 S at 2.50 to 2.53 Å, where Zn had 4 S at 2.33 to 2.37 Å."], "on_the_method": {"known_error": "This sort of defect wasn't checked systematically, but donors' levels deeper than 0.1 eV were 0.3 eV from measured ones on average, and anion vacancies' 0.5 eV."}}, "run_times": {"this_property": ["Our DFT code, r²SCAN single point (6 atoms, 64 k-points): 4 s on 4 vCPUs (Intel Xeon 6975P-C).", "Our DFT code, HSE06 single point (6 atoms, 72 k-points): 13 s on 16 vCPUs (AMD EPYC).", "Our DFT code, r²SCAN single point with band energies (6 atoms, 135 k-points, bands at 4 k-points): 7 s on 4 vCPUs (Intel Xeon 6975P-C).", "Our DFT code, r²SCAN DFPT Γ-point phonons, permittivity and Born charges with their ground state (6 atoms, 120 k-points, 540-point k-mesh for the density and further k-points of its own for the field's response): 2.2 min on 4 vCPUs (Intel Xeon 6975P-C).", "pydefect, finite-size charge corrections, 18 runs: 1 to 2 s each on 4 vCPUs (AMD EPYC), summing to 31 s.", "Its runs, timed or not, include those on the perfect crystal, and the semilocal search for the defect's structures."]}}